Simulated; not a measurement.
{"material": "amorphous SiO₂/largely crystalline HfO₂ with an oxide layer of Ti", "family": "dipole layers between amorphous silica and largely crystalline hafnia", "design": {"dopant": "Ti", "codopant": null, "share": 50}, "added_cations_1e14_per_cm2": {"Ti": 7.26}, "method": "Learned potentials made this structure. NEP89 quenched the two films, and PET-MAD relaxed them, and then, with every mass set to 25 u, melted the middle of the stack at 5000 K, held it at 3200 K for 4.5 ps, cooled it to 1400 K in 9 ps and then to 100 K, and relaxed it. r²SCAN at 500 eV (PAW, Γ point, dipole correction) then relaxed it for up to 12 steps, towards 0.12 eV/Å. Atoms tagged 0 stayed where the potentials put them, and those tagged 2 moved as one body. The undoped stacks' and crystalline oxides' values were calculated beforehand in the DFT code, with the same PAW files. A threshold shift is the vacuum step of a blank, which is the same stack with a layer of HfO₂, less this stack's.", "check_against_measurements": "This method missed its check: for six elements, differences between mean shifts were 0.32 V off, where 0.25 was allowed and predicting no change gives 0.44. That supports a large change's direction, and not its size. The other quantities are unchecked. Measured with Ti alone, in other stacks: about +0.25 V for 1 nm of its oxide (Maeng et al., Applied Physics Letters 96, 082905, 2010).", "limits": "There is no silicon channel, gate metal or fixed charge, and the layer was put at the interface by hand. The potentials have no explicit long-range electrostatics. PET-MAD's energies favour large dipoles more than r²SCAN's do, so it probably exaggerates differences between layers. The slab's free faces can set its gap. The melt's height is fixed by an assumed volume for each oxide, which the added thickness mostly repeats.", "note": "This is one small glass. Its step scatters from glass to glass by 0.6 to 1.2 V, depending on the layer, so only the mean of many is a prediction. A state's shares are as the DFT code divides it among the atoms, and another division would give other shares.", "zero_of_the_shifts": "The blank only adds HfO₂ to HfO₂, which should shift nothing, yet its vacuum step lies 0.26 ± 0.05 V from that of the stack with no layer, for an unknown cause. So the zero of these shifts is unsure by about that much, and those from the blank were mostly more negative than the measured ones. This layer's mean shift is negative from the blank and positive from the stack with no layer, so the calculation doesn't show which way it moves a threshold.", "threshold_shift_of_all_cells_V": {"mean": -0.029, "standard_error": 0.062, "cells": 127, "mean_from_the_stack_with_no_layer": 0.234}, "r2SCAN": {"vacuum_step_hafnia_less_silica_eV": -1.089, "slab_gap_eV": 3.249, "highest_filled_state_shares": {"O": 0.95, "Si": 0.0, "Hf": 0.05, "Ti": 0.0}, "lowest_empty_state_shares": {"O": 0.18, "Si": 0.0, "Hf": 0.03, "Ti": 0.79}, "threshold_shift_V": -0.293, "largest_force_left_eV_per_angstrom": 0.091, "dopants": {"Ti": {"effective_coordination_number": 4.25, "oxygen_bond_angstrom": 1.859, "share_of_its_oxygens_on_Si": 0.4, "share_of_its_oxygens_on_Hf": 0.57}}, "Si_O_Si_bridges": 41, "oxygens_on_one_Si": 14, "O_O_bonds": 0}, "structure_from_the_learned_potentials": {"cell_angstrom": [10.5, 10.5, 29.0], "elements": "O O O O O O O O Si O Si O O O Si O Si O O Si O Si O O Si Si Si O O O Si O O O Si O Si O O O Si O O O O O O O O Si Si Si Si O Si O O O O Si O O Si O Si O Si O O O Si Si Hf O O Hf Hf O O O O Hf O O O O O Hf O Hf O O O O Hf O O Hf O Hf O Hf O O O O O O Hf O O O O Hf Hf Hf O Hf O O Hf O O O Hf O Hf O O O Hf Hf O O Hf O Hf O O O Hf O Hf O O O O O Ti Ti O O O O Ti O Ti O Ti O O Ti Ti O O O Ti O", "tags": "001010101101101100101000000111100101010101101000101000101111001110101011212122221212212111121121211212122211222212112122112122122122112111121211111111111111111111111111", "positions_angstrom": [[5.346, 7.885, 5.593], [6.791, 5.822, 5.994], [6.753, 10.32, 10.44], [0.037, 2.566, 6.809], [5.845, 8.823, 12.455], [3.437, 4.273, 8.228], [7.467, 6.663, 12.354], [1.665, 0.792, 5.84], [4.531, 2.165, 11.592], [8.146, 1.981, 10.208], [1.586, 2.216, 6.603], [7.448, 4.562, 10.189], [1.49, 9.921, 10.303], [2.336, 8.826, 7.339], [7.976, 0.505, 9.601], [1.698, 3.619, 9.914], [7.77, 0.373, 6.441], [4.191, 5.452, 5.969], [9.986, 7.095, 13.747], [1.474, 7.513, 7.815], [8.156, 3.165, 12.478], [8.383, 5.905, 6.263], [7.542, 0.557, 8.037], [5.347, 9.317, 7.789], [9.937, 8.491, 6.053], [5.214, 8.133, 8.904], [2.143, 9.734, 5.978], [9.287, 4.624, 14.124], [4.6, 0.568, 11.84], [3.958, 8.695, 9.786], [10.481, 9.817, 10.98], [5.153, 6.782, 7.988], [8.458, 3.424, 8.128], [4.458, 4.011, 15.541], [2.932, 2.97, 9.043], [3.828, 2.294, 10.157], [5.375, 6.476, 6.391], [0.972, 6.052, 18.641], [8.534, 5.994, 7.888], [3.973, 2.869, 12.943], [9.028, 3.075, 6.63], [5.792, 0.158, 15.419], [9.948, 4.917, 9.757], [8.937, 9.77, 6.142], [10.233, 0.191, 12.338], [9.098, 7.178, 5.516], [3.725, 9.862, 5.537], [1.899, 6.135, 7.036], [9.366, 10.212, 9.853], [8.52, 4.809, 8.998], [6.034, 10.318, 11.886], [2.922, 4.879, 6.797], [5.168, 9.394, 6.16], [10.449, 7.977, 7.507], [7.1, 0.61, 14.557], [0.84, 8.941, 5.274], [6.225, 7.623, 10.117], [0.124, 3.44, 11.95], [7.378, 2.142, 15.033], [0.613, 4.432, 10.764], [6.382, 10.398, 5.728], [2.355, 1.893, 7.989], [2.452, 8.585, 10.351], [5.922, 2.878, 11.351], [7.446, 3.16, 11.044], [8.192, 1.866, 5.933], [3.566, 3.15, 14.463], [2.261, 3.598, 6.005], [1.778, 7.415, 9.399], [8.988, 4.465, 5.778], [9.594, 3.349, 13.182], [6.129, 7.34, 11.738], [3.89, 2.408, 23.301], [1.392, 0.593, 19.96], [2.6, 4.161, 23.671], [1.07, 2.653, 15.81], [1.224, 4.16, 22.201], [0.102, 9.41, 21.905], [7.882, 5.903, 21.711], [7.876, 9.405, 21.71], [6.96, 3.048, 17.762], [3.886, 9.408, 23.302], [10.256, 2.196, 14.185], [5.355, 5.909, 21.903], [5.04, 7.658, 23.722], [6.626, 4.124, 20.113], [2.628, 9.408, 21.719], [6.071, 7.253, 16.563], [4.52, 6.957, 15.256], [5.051, 4.025, 17.644], [9.802, 2.187, 19.315], [7.846, 7.657, 23.663], [9.549, 9.535, 19.18], [1.738, 7.419, 16.278], [1.223, 7.661, 22.203], [2.152, 3.95, 14.481], [2.595, 0.658, 23.673], [2.804, 9.417, 19.503], [3.694, 7.63, 19.451], [3.892, 5.908, 23.299], [1.533, 3.996, 20.062], [6.475, 4.16, 22.196], [6.959, 0.695, 19.973], [10.287, 7.661, 23.726], [5.042, 4.159, 23.724], [2.598, 7.661, 23.675], [2.361, 6.622, 13.875], [1.371, 4.467, 16.74], [9.135, 9.408, 23.294], [2.632, 5.912, 21.718], [0.104, 2.411, 21.905], [5.351, 9.41, 21.906], [3.974, 3.983, 19.353], [9.136, 2.409, 23.295], [7.861, 2.518, 19.636], [0.051, 0.587, 18.26], [5.038, 0.66, 23.726], [2.914, 2.159, 19.567], [7.845, 0.661, 23.659], [10.285, 0.659, 23.723], [2.842, 5.851, 19.473], [8.924, 7.171, 18.676], [7.848, 4.162, 23.672], [6.718, 7.688, 20.114], [6.468, 0.66, 22.194], [7.878, 2.417, 21.711], [7.557, 9.355, 19.3], [0.107, 5.911, 21.91], [10.289, 4.158, 23.725], [8.487, 0.789, 17.585], [1.221, 0.66, 22.201], [9.136, 5.907, 23.297], [4.412, 2.046, 17.576], [6.899, 0.634, 12.963], [6.47, 7.66, 22.193], [7.503, 6.858, 15.318], [2.681, 5.732, 15.767], [3.727, 5.658, 17.536], [1.22, 7.959, 20.158], [2.63, 2.406, 21.719], [7.584, 5.906, 19.541], [5.352, 2.41, 21.906], [0.266, 4.025, 18.5], [8.993, 4.515, 19.233], [6.595, 8.809, 17.619], [1.185, 9.256, 17.943], [10.386, 8.256, 11.409], [1.555, 2.214, 17.927], [8.456, 6.272, 13.881], [8.162, 2.264, 16.647], [6.371, 5.715, 17.823], [4.808, 6.634, 12.356], [0.587, 0.595, 16.095], [1.09, 5.739, 11.594], [0.143, 7.822, 18.733], [0.718, 9.211, 14.411], [0.887, 7.226, 12.553], [3.3, 9.204, 14.669], [3.784, 7.675, 13.575], [2.537, 8.199, 11.947], [9.773, 3.113, 16.744], [4.281, 0.688, 16.356], [10.182, 0.128, 14.193], [8.483, 10.273, 14.784], [3.093, 1.746, 15.225], [3.946, 0.515, 19.78], [1.918, 9.154, 15.88], [3.399, 9.947, 17.236]]}, "structure_after_r2SCAN": {"cell_angstrom": [10.5, 10.5, 29.0], "elements": "O O O O O O O O Si O Si O O O Si O Si O O Si O Si O O Si Si Si O O O Si O O O Si O Si O O O Si O O O O O O O O Si Si Si Si O Si O O O O Si O O Si O Si O Si O O O Si Si Hf O O Hf Hf O O O O Hf O O O O O Hf O Hf O O O O Hf O O Hf O Hf O Hf O O O O O O Hf O O O O Hf Hf Hf O Hf O O Hf O O O Hf O Hf O O O Hf Hf O O Hf O Hf O O O Hf O Hf O O O O O Ti Ti O O O O Ti O Ti O Ti O O Ti Ti O O O Ti O", "tags": "001010101101101100101000000111100101010101101000101000101111001110101011212122221212212111121121211212122211222212112122112122122122112111121211111111111111111111111111", "positions_angstrom": [[5.346, 7.885, 5.593], [6.791, 5.822, 5.994], [6.756, 10.236, 10.361], [0.037, 2.566, 6.809], [5.823, 8.737, 12.393], [3.437, 4.273, 8.228], [7.461, 6.591, 12.29], [1.665, 0.792, 5.84], [4.549, 2.078, 11.506], [8.191, 1.926, 10.204], [1.586, 2.216, 6.603], [7.45, 4.532, 10.178], [1.507, 9.916, 10.227], [2.336, 8.826, 7.339], [7.989, 0.464, 9.579], [1.732, 3.623, 9.942], [7.77, 0.373, 6.441], [4.191, 5.452, 5.969], [9.957, 7.049, 13.711], [1.474, 7.513, 7.815], [8.129, 3.154, 12.446], [8.383, 5.905, 6.263], [7.542, 0.557, 8.037], [5.347, 9.317, 7.789], [9.937, 8.491, 6.053], [5.214, 8.133, 8.904], [2.143, 9.734, 5.978], [9.284, 4.572, 14.107], [4.599, 0.482, 11.765], [3.975, 8.691, 9.791], [10.502, 9.818, 10.898], [5.153, 6.782, 7.988], [8.458, 3.424, 8.128], [4.472, 3.938, 15.438], [2.932, 2.97, 9.043], [3.841, 2.223, 10.085], [5.375, 6.476, 6.391], [0.869, 5.984, 18.412], [8.534, 5.994, 7.888], [4.009, 2.807, 12.837], [9.028, 3.075, 6.63], [5.81, 0.08, 15.258], [9.963, 4.911, 9.72], [8.937, 9.77, 6.142], [10.282, 0.24, 12.221], [9.098, 7.178, 5.516], [3.725, 9.862, 5.537], [1.899, 6.135, 7.036], [9.381, 10.169, 9.773], [8.52, 4.809, 8.998], [6.024, 10.224, 11.795], [2.922, 4.879, 6.797], [5.168, 9.394, 6.16], [10.449, 7.977, 7.507], [7.129, 0.513, 14.415], [0.84, 8.941, 5.274], [6.256, 7.598, 10.068], [0.099, 3.447, 11.904], [7.386, 2.065, 14.823], [0.616, 4.44, 10.743], [6.382, 10.398, 5.728], [2.355, 1.893, 7.989], [2.458, 8.583, 10.315], [5.943, 2.765, 11.246], [7.458, 3.111, 10.999], [8.192, 1.866, 5.933], [3.602, 3.078, 14.351], [2.261, 3.598, 6.005], [1.792, 7.398, 9.39], [8.988, 4.465, 5.778], [9.574, 3.321, 13.129], [6.128, 7.261, 11.666], [3.774, 2.314, 23.061], [1.299, 0.509, 19.74], [2.485, 4.067, 23.431], [1.109, 2.597, 15.65], [1.108, 4.065, 21.961], [-0.014, 9.316, 21.665], [7.766, 5.809, 21.47], [7.76, 9.31, 21.47], [6.935, 2.991, 17.538], [3.77, 9.314, 23.062], [10.235, 2.141, 14.082], [5.239, 5.814, 21.663], [4.924, 7.564, 23.482], [6.501, 4.027, 19.844], [2.512, 9.314, 21.478], [6.015, 7.188, 16.414], [4.528, 6.855, 15.064], [5.043, 3.968, 17.557], [9.731, 2.106, 19.076], [7.73, 7.562, 23.423], [9.471, 9.479, 18.904], [1.773, 7.351, 16.144], [1.107, 7.566, 21.963], [2.182, 3.872, 14.327], [2.479, 0.564, 23.433], [2.719, 9.346, 19.292], [3.588, 7.558, 19.289], [3.776, 5.814, 23.059], [1.444, 3.922, 19.845], [6.359, 4.065, 21.956], [6.902, 0.601, 19.71], [10.171, 7.566, 23.486], [4.926, 4.064, 23.484], [2.482, 7.567, 23.434], [2.351, 6.566, 13.754], [1.453, 4.38, 16.612], [9.019, 9.314, 23.054], [2.516, 5.818, 21.478], [-0.012, 2.316, 21.665], [5.235, 9.316, 21.666], [3.864, 3.915, 19.182], [9.021, 2.315, 23.055], [7.797, 2.426, 19.402], [-0.008, 0.516, 18.024], [4.922, 0.565, 23.486], [2.837, 2.082, 19.37], [7.729, 0.566, 23.419], [10.169, 0.565, 23.483], [2.744, 5.778, 19.255], [8.837, 7.122, 18.503], [7.732, 4.067, 23.432], [6.61, 7.582, 19.89], [6.352, 0.566, 21.954], [7.762, 2.323, 21.471], [7.494, 9.237, 19.113], [-0.009, 5.817, 21.67], [10.173, 4.063, 23.485], [8.487, 0.781, 17.266], [1.105, 0.565, 21.961], [9.02, 5.813, 23.057], [4.421, 1.965, 17.441], [6.939, 0.534, 12.823], [6.355, 7.566, 21.953], [7.503, 6.826, 15.238], [2.706, 5.655, 15.614], [3.756, 5.641, 17.381], [1.096, 7.884, 19.92], [2.514, 2.312, 21.479], [7.523, 5.815, 19.337], [5.236, 2.316, 21.665], [0.192, 3.963, 18.297], [8.923, 4.422, 19.058], [6.501, 8.771, 17.437], [1.129, 9.202, 17.714], [10.386, 8.276, 11.375], [1.514, 2.12, 17.724], [8.437, 6.208, 13.818], [8.178, 2.293, 16.414], [6.36, 5.642, 17.625], [4.785, 6.545, 12.202], [0.609, 0.518, 15.874], [1.065, 5.762, 11.554], [0.065, 7.751, 18.471], [0.758, 9.123, 14.206], [0.861, 7.238, 12.537], [3.345, 9.128, 14.541], [3.788, 7.61, 13.432], [2.53, 8.208, 11.903], [9.807, 3.113, 16.538], [4.305, 0.62, 16.232], [10.208, 0.07, 14.062], [8.512, 10.165, 14.62], [3.127, 1.669, 15.092], [3.859, 0.438, 19.6], [1.929, 9.081, 15.708], [3.366, 9.882, 17.073]]}, "run_times": ["melt and quench of 2 cells with the learned potential PET-MAD, 64 runs (168 atoms): 2,288 to 5,323 s each on 4 vCPUs (AMD EPYC, Intel Xeon).", "r²SCAN relaxation, 128 runs (168 atoms): 71 to 881 s each on 16 vCPUs (AMD EPYC, Intel Xeon).", "HSE06 single point, 4 runs (168 atoms): 429 to 846 s each on 16 vCPUs (AMD EPYC, Intel Xeon)."]}